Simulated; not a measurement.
{"formula": "ScInO3", "space_group": "P6_3/mmc", "property": "electric field gradients and quadrupole couplings", "method": {"name": "r²SCAN", "program": "dft", "known_error": "In our tests on 74 crystals, 83 quadrupole couplings of various elements lay typically 10% from the measured ones, and within 25% four times in five, though small ones can be far off."}, "notes": ["The gradients are for atoms at rest. Vzz is the tensor's principal value of largest size. A coupling is the size of eQVzz/h, for the isotope's tabulated quadrupole moment Q (Stone, IAEA, INDC(NDS)-0833, 2021). A site's number counts its element's sites in the structure's order.", "Spin–orbit coupling is left out, which can move the gradients at and beside In. In our tests it moved some heavy elements' by next to nothing, and Bi's in Bi₂Se₃ by over half.", "The remaining notes are on the crystal's structure and ground state.", "The gap in r²SCAN is typically 20 to 30% too narrow, by our tests."], "caution": "The crystal's structure or ground state is in some doubt; see the notes after the results.", "structure": {"cell": {"a": 3.434, "c": 12.532}, "sites": [["Sc", "2c", "1/3", "2/3", 0.25], ["In", "2a", 0, 0, 0], ["O", "2b", 0, 0, 0.25], ["O", "4f", "1/3", "2/3", 0.0814]], "relaxed_in": "r²SCAN", "starting_structure": "a calculated one from the Alexandria database"}, "values": {"sites": {"Sc": {"Vzz_1e21_V_per_m2": -2.02, "asymmetry": 0.0, "isotope": "45Sc", "quadrupole_coupling_size_MHz": 10.8, "highest_NQR_line_MHz": 2.31}, "In": {"Vzz_1e21_V_per_m2": 10.4, "asymmetry": 0.0, "Vzz_axis": "along c", "isotope": "115In", "quadrupole_coupling_size_MHz": 194, "highest_NQR_line_MHz": 32.3}, "O1": {"Vzz_1e21_V_per_m2": -2.65, "asymmetry": 0.0, "isotope": "17O", "quadrupole_coupling_size_MHz": 1.64, "highest_NQR_line_MHz": 0.492}, "O2": {"Vzz_1e21_V_per_m2": -3.54, "asymmetry": 0.0, "isotope": "17O", "quadrupole_coupling_size_MHz": 2.19, "highest_NQR_line_MHz": 0.658}}}, "ground_state": {"method": "r²SCAN", "program": "dft", "energy_above_hull_meV_per_atom": 89, "magnetic_order": "none"}, "notes_on_the_results": {"notes": ["By Löwdin's projections, In's p orbital along the axis of Vzz holds 0.37 electrons, and the two across it 0.40 each on average. These counts move charge from anions to cations, so they compare only between sites with like neighbours, and to about 0.03 electron. In our tests an imbalance of under 0.2 electron followed the gradient poorly.", "The remaining notes are on the crystal's structure and ground state.", "Another structure of this formula, one from OQMD in space group R-3, lies 52 meV per atom below the crystal."]}, "run_times": {"this_property": ["r²SCAN single point with electric field gradients (10 atoms, 363 k-points): 6 s on 4 vCPUs (AMD EPYC).", "r²SCAN single point (10 atoms, 363 k-points): 7 s on 4 vCPUs (AMD EPYC).", "Together these used 52 vCPU-seconds."]}}